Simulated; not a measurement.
{"formula": "Nb2MoO8", "space_group": "P1", "property": "point defect", "of": {"defect": "F on O's site", "site": ["O", "1a", 0.9983, 0.5542, 0.0014]}, "method": {"name": "r²SCAN supercell at one k-point, searched from several starting structures in PBEsol, relaxed in VASP, given its energies by single points in our DFT code, corrected for its size, and set against HSE06's band edges", "program": "VASP 6.6.1 for the supercells' structures, with our DFT code for their energies, our DFT code for the band edges and the permittivity, and pydefect 0.10.1 for the correction", "known_error": "Twenty donors' levels were 0.15 eV from measured ones on average, but the seven deeper than 0.1 eV were 0.4 off and the worst 1.4; formation energies were 0.5 eV off for Schottky and Frenkel pairs, nearly all in halides, and a like calculation of neutral oxygen vacancies was 0.8 eV off. All those tests but the oxygen vacancies' had VASP's energies for the supercells, and not our DFT code's. The cells weren't relaxed again in our DFT code, which would usually change the energies only slightly."}, "notes": ["Only the nearest neighbours are listed, so longer bonds may be left out. In such a compound of Mo and Nb, HSE06's gap may be too wide as well as too narrow, and the levels' depths err with it. The edges' error also passes into the formation energies of charged states, and of those with a shallow or localised carrier.", "The remaining notes are on the crystal's structure and ground state.", "The gap in r²SCAN is typically 20 to 30% too narrow, by our tests."], "caution": "Some of these results are doubtful; see the notes after them.", "values": {"host_band_gap_eV": 3.29, "stable_charges": [1, 0], "further_charges_may_be_stable": true, "transition_levels": [{"charges": "+1/0", "above_valence_band_eV": null, "below_conduction_band_eV": null}], "formation_energy_with_fermi_level_at_valence_band_top_eV": {"+1": -2.57, "0": null}, "formation_energy_with_fermi_level_in_mid_gap_eV": -0.93, "growth_for_these_energies": {"favours_the_defect": "most", "chemical_potentials_from_elements_at_0_K_eV": {"F": -2.85, "O": -1.22}, "in_equilibrium_with": ["the phases into which the crystal would decompose, in its place", "solid MoO₃ from the Materials Project", "solid Nb₁₂MoO₃₃ (structure by analogy)", "solid Mo₉O₂₆ from the Materials Project", "solid NbO₂F from our own calculations"]}, "unpaired_electrons": {"+1": 0, "0": 1}}, "structure": {"cell": {"a": 3.855, "b": 3.982, "c": 10.274, "alpha": 89.59, "beta": 79.19, "gamma": 89.85}, "sites": [["Nb", "1a", 0, 0, 0], ["Nb", "1a", 0.3686, 0.1323, 0.2625], ["Mo", "1a", 0.2764, 0.1532, 0.6317], ["O", "1a", 0.1059, 0.0658, 0.8135], ["O", "1a", 0.238, 0.5828, 0.6315], ["O", "1a", 0.2877, 0.0742, 0.4492], ["O", "1a", 0.3681, 0.5784, 0.2603], ["O", "1a", 0.4761, 0.0607, 0.0486], ["O", "1a", 0.7226, 0.0939, 0.6315], ["O", "1a", 0.8936, 0.072, 0.2135], ["O", "1a", 0.9983, 0.5542, 0.0014]], "relaxed_in": "r²SCAN", "starting_structure": "a calculated one from the Alexandria database"}, "ground_state": {"method": "r²SCAN", "program": "our DFT code", "energy_above_hull_meV_per_atom": 14, "magnetic_order": "none"}, "notes_on_the_results": {"notes": ["Charges from +1 to −1 were calculated, in a supercell of 88 atoms whose images lie 11.1 Å apart. There, at one mean-value k-point, away from Γ, VASP relaxed twelve defect structures with PBEsol, and then, with r²SCAN, the best at each charge that the defect held. A relaxation stops, often at its first step in the second functional, once it is predicted to gain under 4 meV more in the first or 8 meV in the second, and that gain is counted. One that runs out of steps may have up to 50 meV left. The size correction (after Kumagai and Oba) uses a static permittivity of 11 to 36 by axis. Of three sites it is on the one that is lowest at a charge of +1, by 0.74 and 0.99 eV in PBEsol. Its other charges were started only there, and on another site its levels may differ. Of the eight sites that O has, only three were calculated.", "Aligned by the mean electrostatic potential, HSE06's valence-band top lies 0.69 eV below r²SCAN's, and its conduction-band bottom 0.30 eV above r²SCAN's, whose gap is 2.30 eV with the supercell's settings. Unless it is said below, a deep level stays put while those edges move, so its depth changes by that edge's shift.", "The formation energies and levels are from single points in our DFT code with r²SCAN, at the same k-point, on the structures that VASP relaxed: the perfect cell's and the defect's at a charge of +1, and also as the trapped electron distorts it. The elements' energies are our DFT code's too, as the chemical potentials are. The structures, the spins, the orbitals that decide which states count and the relaxation that follows a capture are VASP's. So are r²SCAN's own gap and band edges above.", "It isn't known whether the defect can turn negative.", "At a charge of +1, it has 2 Nb at 2.06 to 2.26 Å, where O had 2 Nb at 1.78 to 2.21 Å. At a charge of 0 the defect has the localised electron. 47% of its orbital is on one Mo, with 10% on another Mo and 6% on one Nb nearby. The first Mo's 6 bonds to O, of 1.71 to 2.28 Å, change by between −0.06 and +0.10 Å.", "These energies put the crystal 14 meV per atom above its competing phases of other formulas, which is within the functional's error, so it is taken as level with them, which narrows the chemical potentials' range or fixes them.", "The following capture's numbers are only for information, and aren't settled, since the energy of one of its two charges isn't. At a charge of 0 the defect can capture a hole from the valence-band top, which frees 2.75 eV. The atoms then move, by 2.5 amu^½ Å in mass-weighted distance, and give 0.73 eV to phonons, so the emission peaks at 2.01 eV. Of that relaxation, 0.25 eV is the correction for the cell's size, mostly for the ions' polarisation beyond it. The motion and its forces are only those within the cell. By the forces that set off that motion, the phonons' mean energy is 83 meV, and so the Huang–Rhys factor is 8.8. That makes the band 0.58 eV wide at half its height in the cold, and 0.61 eV at 300 K. The two states' parabolas cross 1.4 eV up, which is the classical barrier to capture without light. Any error in HSE06's gap passes into these energies.", "At a charge of −1 the extra electrons spread widely from each of the search's usual starting structures that settled in PBEsol, whose conduction band lies too low. So four distorted starting structures were relaxed again at a k-point where that band lies 0.18 eV higher. None gave a settled structure with those electrons localised in the gap. A DX centre isn't ruled out.", "At a charge of 0 the electron is loosely trapped. In our tests such ones came out up to 1.1 eV deeper than in HSE06, so that charge's energy and levels aren't settled.", "These numbers aren't settled, and are only for information. With the Fermi level at the valence-band top, the formation energy came out at 0.17 eV at a charge of 0. A localised carrier's energy is from an orbital of the distorted cell without it, and moves with its band edge from r²SCAN to HSE06. Counted from the valence-band top, the runs put the level (+1/0) at 2.75 eV.", "F₂ and O₂ are taken as no richer than at 1000 K and 1 bar, and all else is at 0 K. With the Fermi level less than 2.57 eV above the valence-band top its energy is below zero, so it would form until it had pushed the Fermi level back."]}, "run_times": {"this_property": ["Our DFT code, r²SCAN single point (11 atoms, 60 k-points): 9 s on 4 vCPUs (AMD EPYC).", "Our DFT code, HSE06 single point with band energies (11 atoms, 60 k-points, bands at 4 k-points): 82 s on 16 vCPUs (AMD EPYC).", "Our DFT code, r²SCAN single point with band energies (11 atoms, 128 k-points, bands at 4 k-points): 18 s on 4 vCPUs (AMD EPYC).", "Our DFT code, r²SCAN DFPT Γ-point phonons, permittivity and Born charges with their ground state (11 atoms, 112 k-points, further k-points of its own for the field's response): 43 s on 16 vCPUs (AMD EPYC).", "pydefect, finite-size charge corrections, 18 runs: 2 to 5 s each on 4 vCPUs (AMD EPYC), summing to 60 s.", "Our DFT code, r²SCAN single point, 3 runs (88 atoms, 1 k-point): from 42 s to 66 s (charged cell) on 4 vCPUs (Intel Xeon), summing to 2.9 min.", "Our DFT code, r²SCAN single point with band energies (11 atoms, 128 k-points, bands at 18 k-points): 39 s on 4 vCPUs (Intel Xeon).", "Its runs, timed or not, include those on the perfect crystal, and any on an element, but not those behind its hull of competing phases."]}}